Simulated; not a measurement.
{"formula": "GaNb4S8", "space_group": "F-43m", "property": "relaxed structure and ground state", "method": {"name": "r²SCAN-L", "program": "VASP 6.6.1", "in_general": "The crystal is relaxed with density functional theory in VASP, a plane-wave PAW code, using r²SCAN-L, a meta-GGA functional that takes the density's Laplacian in place of the orbitals' kinetic energy, with spin. DFT starts from a learned potential's guess (PET-MAD or PET-OMat) where that lies near the starting structure, and from the starting structure too where the guess goes far. A few collinear magnetic orders are tried wherever a moment survives, and the relaxation keeps the starting symmetry unless such an order lowers it. All this is at 0 K, for perfectly ordered crystals, without zero-point energy, spin–orbit coupling, a Hubbard U or long-range dispersion forces. VASP gives the energies, forces and stresses, and our own optimiser moves the atoms and the cell, with the stress corrected for the finite cutoff. With moments it converges badly in VASP at these settings. In our tests on 16 small magnets a tenth of its runs failed, and only four crystals had a result after four or more hours on 16 CPUs. Four elements that it doesn't take here converged in it to energies that seem too low by over 0.1 eV per atom, and a compound could do the same.", "caveats": ["The ground state's runs didn't search the filling of the open d or f shell, so a state of lower energy, perhaps with a gap, may have been missed.", "In our tests this functional took one or more elements, which it isn't run on, to energies that seem too low by over 0.1 eV per atom. A compound could do the same."]}, "values": {"volume_Å3_per_atom": 19.54, "density_g_per_cm3": 4.56, "formation_energy_eV_per_atom": -1.165, "band_gap_eV": 0.0, "magnetic_order": "ferromagnetic", "net_spin_moment_μB_per_formula_unit": 0.5, "largest_atomic_spin_moment_μB": 0.08}, "structure": {"cell": {"a": 10.054}, "sites": [["Ga", "4a", 0, 0, 0], ["Nb", "16e", 0.3949, 0.3949, 0.3949], ["S", "16e", 0.1328, 0.1328, 0.1328], ["S", "16e", 0.632, 0.632, 0.632]], "relaxed_in": "r²SCAN-L", "starting_structure": "a measured one from the Crystallography Open Database", "before_relaxation": {"space_group": "F-43m", "cell": {"a": 9.985}, "sites": [["Ga", "4a", 0, 0, 0], ["Nb", "16e", 0.3946, 0.3946, 0.3946], ["S", "16e", 0.1329, 0.1329, 0.1329], ["S", "16e", 0.6328, 0.6328, 0.6328]]}}, "measured": ["Measured at 293 K: a = 9.985 Å (Pocha et al., Journal of the American Chemical Society, 2005; COD 4100183). The relaxed volume is 2.1% larger. In the measured cell, the relaxed fractional coordinates put every atom within 0.02 Å of its measured place."], "notes_on_the_results": {"notes": ["Relaxed GaNb₄S₈: space group F-43m, 13 atoms in the primitive cell, 19.54 Å³ per atom, 4.56 g/cm³", "Neighbours: Ga has 4 S at 2.31 Å [GaS₄ tetrahedron]. Nb has 6 S (3 at 2.41 and 3 at 2.66 Å) and 3 Nb at 2.99 Å [NbS₆ octahedron, uneven bonds, angles 77 to 102°]. S1 has 1 Ga at 2.31 Å and 3 Nb at 2.66 Å. S2 has 3 Nb at 2.41 Å.", "Formation energy: −1.165 eV per atom, from α-Ga (space group Cmce), bcc Nb (space group Im-3m) and orthorhombic S₈ (space group Fddd).", "Magnetism: undecided, since no order with opposed spins was tried. The results here are for parallel spins, which make it ferromagnetic, with a net moment of 0.50 μB per formula unit (μ₀M = 0.023 T). The moments within atomic spheres, whose radii are about 0.4 of each atom's shortest bond and so grow with it, are Nb 0.08 μB. DFT often gives a metal weak moments that the real one lacks, so these may not be real.", "This is the lowest state found from two collinear starts. On the structure relaxed from parallel spins, rougher runs with fewer k-points give the states these energies in meV per Nb: parallel, 0; no moments, +8.1. With the full k-points, and relaxed only where that promised a gain, the best other state lies 7.5 meV per Nb higher.", "Band gap (r²SCAN-L): none, so it is a metal. The density of states at the Fermi level, averaged over about 0.1 eV, is 0.53 per eV per atom. Its spin polarisation is 27%, in favour of the majority spin. It isn't a half-metal: the minority spin has a gap of 0.27 eV, but the Fermi level lies 0.21 eV above it."]}, "run_times": {"this_calculation": ["VASP, r²SCAN-L single point, 5 runs (13 atoms): from 2.6 min (5×5×5 k-mesh, light settings) to 29 min (5×5×5 k-mesh, spin-polarised, light settings) on 4 vCPUs (AMD EPYC), summing to 51 min.", "VASP, r²SCAN-L single point (13 atoms, 6×6×6 k-mesh, spin-polarised): 6.9 min on 16 vCPUs (Intel Xeon).", "The learned potential PET-OMat, finite-difference Hessian to precondition DFT's relaxation, 2 runs (13 atoms): 8 to 10 s each on 4 vCPUs.", "VASP, r²SCAN-L relaxation, 2 runs (13 atoms, 5×5×5 k-mesh, spin-polarised, 3 steps): 34 to 37 min each on 16 vCPUs.", "VASP, r²SCAN-L single point with band energies (13 atoms, 6×6×6 k-mesh, bands at 41 k-points, spin-polarised): 8.5 min on 16 vCPUs (Intel Xeon).", "Together these used 26 vCPU-hours."]}}